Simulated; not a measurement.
{"material": "amorphous SiO₂/largely crystalline HfO₂ with an oxide layer of 75% Lu and 25% Ba", "family": "dipole layers between amorphous silica and largely crystalline hafnia", "design": {"dopant": "Lu", "codopant": "Ba", "share": 25}, "added_cations_1e14_per_cm2": {"Ba": 1.81, "Lu": 5.44}, "method": "Learned potentials made this structure. NEP89 quenched the two films, and PET-MAD relaxed them, and then, with every mass set to 25 u, melted the middle of the stack at 5000 K, held it at 3200 K for 4.5 ps, cooled it to 1400 K in 9 ps and then to 100 K, and relaxed it. r²SCAN at 500 eV (PAW, Γ point, dipole correction) then relaxed it for up to 12 steps, towards 0.12 eV/Å. Atoms tagged 0 stayed where the potentials put them, and those tagged 2 moved as one body. The undoped stacks' and crystalline oxides' values were calculated beforehand in the DFT code, with the same PAW files. A threshold shift is the vacuum step of a blank, which is the same stack with a layer of HfO₂, less this stack's.", "check_against_measurements": "This method missed its check: for six elements, differences between mean shifts were 0.32 V off, where 0.25 was allowed and predicting no change gives 0.44. That supports a large change's direction, and not its size. The other quantities are unchecked. No measured shift was compared for Ba. No measured shift was compared for Lu.", "limits": "There is no silicon channel, gate metal or fixed charge, and the layer was put at the interface by hand. The potentials have no explicit long-range electrostatics. PET-MAD's energies favour large dipoles more than r²SCAN's do, so it probably exaggerates differences between layers. The slab's free faces can set its gap. The melt's height is fixed by an assumed volume for each oxide, which the added thickness mostly repeats.", "note": "This is one small glass. Its step scatters from glass to glass by 0.6 to 1.2 V, depending on the layer, so only the mean of many is a prediction. A state's shares are as the DFT code divides it among the atoms, and another division would give other shares.", "zero_of_the_shifts": "The blank only adds HfO₂ to HfO₂, which should shift nothing, yet its vacuum step lies 0.26 ± 0.05 V from that of the stack with no layer, for an unknown cause. So the zero of these shifts is unsure by about that much, and those from the blank were mostly more negative than the measured ones.", "threshold_shift_of_all_cells_V": {"mean": -0.548, "standard_error": 0.073, "cells": 128, "mean_from_the_stack_with_no_layer": -0.284}, "r2SCAN": {"vacuum_step_hafnia_less_silica_eV": -0.754, "slab_gap_eV": 4.215, "highest_filled_state_shares": {"O": 0.94, "Si": 0.0, "Hf": 0.04, "Ba": 0.0, "Lu": 0.02}, "lowest_empty_state_shares": {"O": 0.43, "Si": 0.01, "Hf": 0.53, "Ba": 0.0, "Lu": 0.02}, "threshold_shift_V": -0.872, "largest_force_left_eV_per_angstrom": 0.09, "dopants": {"Ba": {"effective_coordination_number": 5.57, "oxygen_bond_angstrom": 2.793, "share_of_its_oxygens_on_Si": 0.5, "share_of_its_oxygens_on_Hf": 0.75}, "Lu": {"effective_coordination_number": 5.45, "oxygen_bond_angstrom": 2.218, "share_of_its_oxygens_on_Si": 0.38, "share_of_its_oxygens_on_Hf": 0.69}}, "Si_O_Si_bridges": 41, "oxygens_on_one_Si": 14, "O_O_bonds": 0}, "structure_from_the_learned_potentials": {"cell_angstrom": [10.5, 10.5, 29.0], "elements": "O Si O O O O O O O O O O O Si Si Si O O Si Si O O O O Si Si O Si Si O Si O Si O O O O Si O Si Si O O O Si O O O O O Si O O O O O O O Si O Si O Si O O Si Si Si Si O O O O Hf O O O Hf O O O Hf O O Hf O O Hf Hf O O Hf O O O O Hf O O O O Hf Hf O Hf O Hf Hf O Hf O O O Hf O O Hf O O Hf O O O Hf Hf O Hf O O O O Hf Hf O O Hf O O O O O Hf O O O O O O Ba Ba O O O Lu O Lu O O Lu Lu Lu Lu O", "tags": "1001100011101111001100100000111001101100011111010110100111100001110011001211212221112211222111111221212222212112122211212211211122122112211122211111111111111111111", "positions_angstrom": [[0.866, 9.628, 11.662], [8.002, 7.991, 5.966], [7.133, 3.147, 7.337], [7.808, 6.702, 9.465], [2.845, 5.731, 10.947], [8.863, 3.274, 5.429], [6.727, 7.056, 5.579], [1.797, 2.548, 8.416], [0.569, 6.96, 11.571], [2.065, 0.538, 15.541], [3.3, 7.996, 9.717], [3.029, 1.208, 6.502], [3.721, 9.753, 13.607], [4.553, 2.769, 13.94], [1.531, 2.981, 13.123], [8.334, 8.947, 13.885], [7.755, 9.486, 5.304], [6.931, 1.698, 5.08], [3.004, 9.817, 15.019], [2.61, 6.907, 14.979], [6.109, 5.636, 7.712], [7.339, 0.576, 7.44], [1.69, 1.702, 12.08], [2.779, 5.827, 8.317], [5.842, 5.8, 6.125], [6.678, 1.872, 8.207], [9.803, 2.257, 7.885], [6.895, 0.259, 5.882], [3.953, 9.491, 9.658], [8.031, 7.489, 14.57], [1.712, 5.925, 12.089], [10.271, 7.116, 8.097], [10.006, 3.238, 6.566], [1.959, 5.731, 15.852], [8.232, 2.634, 12.032], [5.298, 10.439, 5.884], [7.195, 4.4, 10.124], [8.179, 3.099, 10.504], [10.113, 4.796, 7.012], [2.876, 5.554, 6.718], [8.895, 7.682, 8.755], [7.342, 1.944, 9.668], [9.786, 3.337, 10.061], [4.233, 6.947, 15.308], [10.31, 8.405, 11.417], [4.059, 9.851, 16.312], [8.03, 8.326, 7.55], [5.152, 6.083, 9.97], [1.516, 6.285, 6.133], [9.133, 10.076, 14.785], [1.512, 0.47, 11.018], [4.183, 9.732, 8.049], [5.038, 2.071, 12.599], [0.881, 2.665, 5.917], [4.234, 6.1, 5.994], [9.521, 8.544, 9.997], [9.247, 8.548, 12.595], [5.231, 9.605, 10.597], [3.539, 6.409, 9.654], [3.01, 3.944, 6.524], [10.464, 6.344, 6.673], [6.355, 4.455, 5.31], [4.367, 0.51, 7.087], [1.174, 4.432, 12.418], [0.408, 0.984, 9.955], [6.588, 5.656, 9.267], [2.219, 2.569, 6.836], [7.271, 3.165, 5.724], [0.274, 2.362, 9.142], [2.883, 0.081, 10.277], [9.401, 7.14, 5.667], [5.075, 1.674, 7.99], [5.488, 4.06, 14.414], [9.158, 10.092, 23.492], [3.81, 7.318, 20.414], [6.815, 8.849, 16.442], [5.658, 8.629, 22.099], [8.89, 5.396, 19.859], [2.158, 0.852, 21.912], [2.159, 3.377, 22.1], [7.409, 0.886, 23.868], [9.176, 8.614, 19.35], [2.221, 0.822, 18.18], [7.831, 10.285, 19.113], [7.407, 7.51, 22.389], [3.906, 6.136, 23.86], [7.248, 2.041, 20.292], [3.755, 1.497, 16.963], [2.158, 10.094, 23.494], [3.909, 8.944, 23.92], [9.156, 0.846, 21.909], [5.67, 10.413, 19.886], [5.234, 1.067, 18.309], [9.519, 3.661, 19.21], [7.795, 1.936, 15.182], [5.588, 8.668, 18.901], [4.997, 8.214, 17.061], [3.908, 0.886, 23.864], [2.158, 8.627, 22.101], [9.081, 6.483, 18.209], [5.659, 6.103, 21.907], [2.393, 3.422, 19.536], [3.908, 2.261, 22.393], [9.158, 3.372, 22.104], [5.658, 4.846, 23.489], [7.405, 3.696, 23.919], [3.907, 7.513, 22.39], [7.936, 7.055, 16.59], [7.407, 8.944, 23.915], [2.131, 7.063, 19.454], [4.003, 2.405, 20.25], [0.409, 3.693, 23.919], [1.648, 8.85, 18.643], [5.659, 10.095, 23.492], [9.16, 8.623, 22.101], [0.405, 6.134, 23.869], [6.87, 3.459, 16.029], [4.324, 4.68, 19.215], [9.162, 6.096, 21.908], [1.924, 0.038, 19.94], [2.152, 6.101, 21.91], [3.909, 3.696, 23.918], [0.162, 7.361, 20.263], [9.173, 1.586, 19.41], [0.408, 7.507, 22.394], [9.322, 8.84, 17.324], [5.856, 3.144, 19.151], [7.015, 4.77, 19.668], [0.409, 8.943, 23.92], [7.408, 6.137, 23.86], [4.682, 1.741, 15.199], [2.158, 4.845, 23.492], [7.407, 2.259, 22.394], [7.452, 2.506, 17.755], [3.528, 7.022, 17.908], [0.408, 2.258, 22.393], [5.658, 3.378, 22.098], [7.661, 7.422, 20.248], [2.622, 3.199, 17.516], [10.328, 10.244, 19.775], [5.661, 0.852, 21.912], [9.158, 4.844, 23.492], [0.406, 0.884, 23.864], [3.804, 10.073, 20.275], [1.596, 5.173, 19.015], [2.046, 8.449, 15.276], [5.166, 3.424, 17.161], [2.966, 3.236, 13.86], [5.743, 6.341, 13.218], [0.034, 3.951, 16.668], [7.023, 9.71, 13.314], [0.837, 2.116, 20.17], [8.062, 5.034, 15.96], [9.049, 1.545, 13.622], [9.808, 1.155, 17.495], [3.752, 5.098, 17.076], [0.286, 2.639, 14.1], [2.493, 6.582, 13.369], [5.613, 6.502, 19.642], [0.732, 10.06, 17.039], [7.939, 0.218, 16.771], [5.296, 0.021, 12.466], [6.139, 6.448, 17.325]]}, "structure_after_r2SCAN": {"cell_angstrom": [10.5, 10.5, 29.0], "elements": "O Si O O O O O O O O O O O Si Si Si O O Si Si O O O O Si Si O Si Si O Si O Si O O O O Si O Si Si O O O Si O O O O O Si O O O O O O O Si O Si O Si O O Si Si Si Si O O O O Hf O O O Hf O O O Hf O O Hf O O Hf Hf O O Hf O O O O Hf O O O O Hf Hf O Hf O Hf Hf O Hf O O O Hf O O Hf O O Hf O O O Hf Hf O Hf O O O O Hf Hf O O Hf O O O O O Hf O O O O O O Ba Ba O O O Lu O Lu O O Lu Lu Lu Lu O", "tags": "1001100011101111001100100000111001101100011111010110100111100001110011001211212221112211222111111221212222212112122211212211211122122112211122211111111111111111111", "positions_angstrom": [[0.825, 9.574, 11.62], [8.002, 7.991, 5.966], [7.133, 3.147, 7.337], [7.812, 6.7, 9.464], [2.802, 5.687, 10.889], [8.863, 3.274, 5.429], [6.727, 7.056, 5.579], [1.797, 2.548, 8.416], [0.432, 6.902, 11.323], [1.782, 0.534, 15.218], [3.298, 7.983, 9.721], [3.029, 1.208, 6.502], [3.505, 9.699, 13.377], [4.349, 2.78, 13.72], [1.348, 2.998, 13.014], [8.214, 8.882, 13.753], [7.755, 9.486, 5.304], [6.931, 1.698, 5.08], [2.724, 9.799, 14.756], [2.322, 6.911, 14.776], [6.109, 5.636, 7.712], [7.339, 0.576, 7.44], [1.526, 1.67, 12.041], [2.779, 5.827, 8.317], [5.842, 5.8, 6.125], [6.678, 1.872, 8.207], [9.803, 2.257, 7.885], [6.895, 0.259, 5.882], [3.94, 9.48, 9.653], [7.9, 7.421, 14.408], [1.554, 5.881, 11.907], [10.271, 7.116, 8.097], [10.006, 3.238, 6.566], [1.659, 5.742, 15.64], [8.176, 2.643, 11.999], [5.298, 10.439, 5.884], [7.201, 4.391, 10.081], [8.173, 3.096, 10.476], [10.113, 4.796, 7.012], [2.876, 5.554, 6.718], [8.895, 7.682, 8.755], [7.348, 1.93, 9.656], [9.793, 3.295, 10.065], [3.941, 6.948, 15.097], [10.248, 8.387, 11.332], [3.755, 9.832, 16.06], [8.03, 8.326, 7.55], [5.15, 6.083, 9.969], [1.516, 6.285, 6.133], [8.997, 10.011, 14.672], [1.465, 0.422, 10.99], [4.183, 9.732, 8.049], [4.799, 2.119, 12.347], [0.881, 2.665, 5.917], [4.234, 6.1, 5.994], [9.466, 8.636, 9.929], [9.179, 8.499, 12.504], [5.239, 9.592, 10.557], [3.537, 6.398, 9.647], [3.01, 3.944, 6.524], [10.464, 6.344, 6.673], [6.355, 4.455, 5.31], [4.367, 0.51, 7.087], [1.001, 4.394, 12.214], [0.403, 0.914, 9.874], [6.589, 5.658, 9.263], [2.219, 2.569, 6.836], [7.271, 3.165, 5.724], [0.278, 2.332, 9.136], [2.873, 0.063, 10.293], [9.401, 7.14, 5.667], [5.075, 1.674, 7.99], [5.28, 4.055, 14.201], [8.806, 10.051, 23.227], [3.457, 7.275, 20.154], [6.502, 8.782, 16.167], [5.305, 8.587, 21.834], [8.547, 5.35, 19.618], [1.806, 0.81, 21.647], [1.806, 3.335, 21.835], [7.056, 0.844, 23.603], [8.856, 8.596, 19.134], [1.914, 0.767, 17.863], [7.501, 10.251, 18.853], [7.055, 7.469, 22.123], [3.554, 6.095, 23.594], [6.892, 1.992, 20.037], [3.449, 1.487, 16.687], [1.806, 10.052, 23.228], [3.557, 8.903, 23.654], [8.804, 0.804, 21.644], [5.306, 10.382, 19.638], [4.898, 1.018, 18.04], [9.174, 3.62, 18.972], [7.558, 1.872, 14.963], [5.266, 8.638, 18.664], [4.686, 8.198, 16.831], [3.556, 0.845, 23.598], [1.806, 8.585, 21.836], [8.789, 6.381, 17.954], [5.306, 6.061, 21.642], [2.082, 3.417, 19.268], [3.555, 2.22, 22.128], [8.805, 3.33, 21.838], [5.306, 4.804, 23.224], [7.052, 3.654, 23.653], [3.554, 7.471, 22.125], [7.625, 6.984, 16.398], [7.054, 8.903, 23.65], [1.791, 7.048, 19.179], [3.667, 2.35, 19.977], [0.057, 3.652, 23.653], [1.283, 8.825, 18.371], [5.306, 10.053, 23.227], [8.807, 8.582, 21.835], [0.053, 6.093, 23.603], [6.599, 3.385, 15.797], [3.99, 4.632, 18.951], [8.809, 6.054, 21.642], [1.583, 0.036, 19.647], [1.8, 6.059, 21.644], [3.556, 3.654, 23.653], [-0.178, 7.318, 20.01], [8.842, 1.55, 19.156], [0.055, 7.465, 22.128], [8.992, 8.776, 17.12], [5.53, 3.1, 18.899], [6.679, 4.724, 19.41], [0.056, 8.901, 23.655], [7.055, 6.096, 23.595], [4.489, 1.674, 14.92], [1.805, 4.803, 23.226], [7.054, 2.217, 22.129], [7.138, 2.43, 17.527], [3.209, 7.004, 17.665], [0.056, 2.217, 22.127], [5.305, 3.337, 21.833], [7.33, 7.376, 19.98], [2.321, 3.178, 17.255], [9.999, 10.21, 19.574], [5.308, 0.811, 21.646], [8.806, 4.802, 23.227], [0.053, 0.842, 23.599], [3.448, 10.027, 20.016], [1.263, 5.152, 18.749], [1.744, 8.45, 15.033], [4.863, 3.373, 16.893], [2.776, 3.284, 13.739], [5.582, 6.404, 13.098], [-0.257, 4.027, 16.493], [6.892, 9.618, 13.186], [0.516, 2.09, 19.879], [7.741, 4.985, 15.736], [8.959, 1.489, 13.542], [9.494, 1.089, 17.262], [3.478, 5.082, 16.812], [0.11, 2.713, 14.011], [2.236, 6.594, 13.186], [5.266, 6.463, 19.384], [0.402, 10.006, 16.724], [7.614, 0.158, 16.572], [5.169, 0.058, 12.41], [5.794, 6.4, 17.091]]}, "run_times": ["melt and quench of 2 cells with the learned potential PET-MAD, 64 runs (163 atoms): 1,997 to 6,034 s each on 4 vCPUs (AMD EPYC, Intel Xeon).", "r²SCAN relaxation, 128 runs (163 atoms): 150 to 2,032 s each on 16 vCPUs (AMD EPYC, Intel Xeon).", "HSE06 single point, 4 runs (163 atoms): 460 to 1,134 s each on 16 vCPUs (AMD EPYC, Intel Xeon)."]}